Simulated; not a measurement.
{"material": "amorphous Si₀.₆Y₀.₄O₁.₈ on monolayer MoSe₂", "family": "amorphous insulators on monolayer channels", "design": {"channel": "MoSe2", "host": "Si", "guest": "Y", "share": 0.4, "nitrogen": 0}, "what": "one cell of amorphous Si₀.₆Y₀.₄O₁.₈", "formula": "Y16O72Si24", "method": "Quenched from the melt with the learned potential PET-MAD, which also gave the vibrations, and relaxed with its cell in r²SCAN (our DFT code). The gap with vibrations is from one snapshot, so its difference from the gap at rest is noisy. A gap is at Γ. It passes over one filled level for every 20 anions, and up to as many empty ones that are spread over fewer than ten atoms. The optical permittivity is from r²SCAN in VASP.", "check_against_measurements": {"summary": "This method failed its check, against 20 barriers for holes by photoemission on MoS₂ and WS₂ of one or more layers. A change of insulator was 1.31 eV off (root mean square), where 0.5 was allowed and predicting no change gives 1.28. The values were 1.0 eV off, and the worst, one each of TiO₂ and ZnO, 2.5 eV. Three changes of channel on silica were 0.95 eV off, against 0.57. Six conduction edges by internal photoemission were from 0.4 eV too low to 1.4 eV too high. These figures are from before hydrogen was tethered to the anions in the melt. The channel's gap, which the barrier for electrons subtracts, is unchecked, as are the density, the permittivity and the bonds.", "properties": {}}, "caveats": ["By our own rule, a cell is partly crystallised if its cations' strongest Bragg peak is over half a perfect crystal's. Glassy ones have 0.15 to 0.4 of it, and some lie between.", "The hybrid's gaps of these glasses can miss those of real films by about 2 eV either way. Silica's is 9.9 eV against a measured 8.9 (Afanas'ev and Stesmans, 2000)."], "quench_ps": 13.8, "partly_crystallised": false, "density_g_cm3": 3.348, "optical_permittivity_zz": 2.729, "gap_ev": {"r2scan": 4.968, "hse06": 6.025, "dielectric_dependent_pbe0": 7.878, "dielectric_dependent_pbe0_with_vibrations": 7.536}, "cations": {"Si": {"anions_around": 4.0, "median_bond_angstrom": 1.623}, "Y": {"anions_around": 6.5, "median_bond_angstrom": 2.311}}, "largest_force_left_ev_angstrom": 0.019, "structure_from_learned_potential": {"lattice_angstrom": [[11.777, 0.0, 0.0], [0.0, 11.777, 0.0], [0.0, 0.0, 11.777]], "sites_fractional": [["O", 0.9699, 0.8192, 0.8336], ["O", 0.2735, 0.6925, 0.5282], ["O", 0.7491, 0.425, 0.6893], ["O", 0.6043, 0.6651, 0.303], ["Si", 0.2375, 0.4554, 0.3892], ["Si", 0.422, 0.1639, 0.6081], ["Si", 0.5974, 0.7548, 0.8072], ["Si", 0.9246, 0.4509, 0.197], ["O", 0.1594, 0.2446, 0.8619], ["O", 0.0401, 0.9744, 0.1559], ["O", 0.3343, 0.5663, 0.9369], ["Y", 0.1968, 0.1177, 0.7346], ["O", 0.398, 0.9663, 0.1954], ["O", 0.3668, 0.8252, 0.9465], ["O", 0.9061, 0.5745, 0.1445], ["Y", 0.8277, 0.1054, 0.4784], ["Si", 0.6258, 0.6809, 0.4368], ["O", 0.032, 0.7582, 0.0818], ["O", 0.2178, 0.8396, 0.1545], ["Si", 0.9525, 0.9565, 0.8312], ["O", 0.5501, 0.066, 0.9375], ["Si", 0.6446, 0.9332, 0.4739], ["O", 0.1228, 0.2651, 0.6328], ["Si", 0.6732, 0.7954, 0.0552], ["O", 0.4088, 0.7427, 0.2073], ["O", 0.5913, 0.6824, 0.0826], ["Si", 0.218, 0.2387, 0.9837], ["O", 0.9036, 0.2758, 0.7541], ["O", 0.5198, 0.6448, 0.8283], ["O", 0.1465, 0.1451, 0.0618], ["O", 0.5192, 0.4184, 0.8245], ["O", 0.9654, 0.6166, 0.7203], ["O", 0.1603, 0.9084, 0.5571], ["Si", 0.1806, 0.4337, 0.1554], ["O", 0.6338, 0.3612, 0.2858], ["O", 0.9931, 0.0593, 0.522], ["O", 0.9436, 0.428, 0.5357], ["O", 0.2511, 0.3899, 0.2703], ["O", 0.8457, 0.2193, 0.331], ["Si", 0.3323, 0.8544, 0.2395], ["Y", 0.109, 0.7559, 0.457], ["Y", 0.5231, 0.2454, 0.8807], ["O", 0.4681, 0.5298, 0.1702], ["Y", 0.2983, 0.6056, 0.763], ["O", 0.328, 0.0619, 0.5997], ["O", 0.3208, 0.9957, 0.8273], ["O", 0.9569, 0.6425, 0.47], ["O", 0.3241, 0.7927, 0.7172], ["Y", 0.5033, 0.5177, 0.9812], ["O", 0.34, 0.2676, 0.6696], ["Y", 0.2366, 0.6898, 0.0229], ["Si", 0.9149, 0.6826, 0.0621], ["Y", 0.5734, 0.0285, 0.247], ["O", 0.0425, 0.804, 0.3006], ["O", 0.0023, 0.0204, 0.9432], ["O", 0.2641, 0.361, 0.4849], ["O", 0.5731, 0.3396, 0.0515], ["Y", 0.3491, 0.8872, 0.5367], ["Si", 0.3823, 0.613, 0.5106], ["O", 0.8059, 0.7622, 0.0811], ["Y", 0.5858, 0.5103, 0.6808], ["Si", 0.6007, 0.2834, 0.1738], ["O", 0.9232, 0.1528, 0.1175], ["Si", 0.0782, 0.8469, 0.1806], ["O", 0.6934, 0.9903, 0.5877], ["O", 0.7101, 0.0016, 0.3713], ["O", 0.5703, 0.4158, 0.5089], ["Y", 0.7418, 0.3935, 0.4564], ["O", 0.7025, 0.1824, 0.162], ["O", 0.9303, 0.6301, 0.9366], ["O", 0.7635, 0.2439, 0.576], ["Y", 0.8366, 0.7063, 0.6027], ["Si", 0.0353, 0.9531, 0.592], ["O", 0.0446, 0.9954, 0.7287], ["O", 0.6305, 0.9007, 0.1271], ["Si", 0.8329, 0.2227, 0.1949], ["O", 0.3483, 0.1945, 0.9716], ["O", 0.8268, 0.987, 0.8017], ["O", 0.1988, 0.4599, 0.6851], ["Si", 0.7751, 0.2892, 0.7104], ["Si", 0.234, 0.343, 0.6208], ["Y", 0.4681, 0.3405, 0.3799], ["Si", 0.9814, 0.5136, 0.4385], ["Si", 0.3765, 0.8698, 0.816], ["Si", 0.0044, 0.6856, 0.8325], ["O", 0.0494, 0.3989, 0.1817], ["O", 0.1186, 0.5211, 0.4056], ["O", 0.7124, 0.5911, 0.4945], ["O", 0.6825, 0.7146, 0.7082], ["Si", 0.5144, 0.6521, 0.1986], ["O", 0.2838, 0.8519, 0.3653], ["O", 0.5125, 0.9363, 0.4384], ["Y", 0.008, 0.4078, 0.708], ["O", 0.6927, 0.2202, 0.7962], ["O", 0.4664, 0.196, 0.4849], ["O", 0.5172, 0.8698, 0.7746], ["O", 0.6906, 0.7993, 0.4703], ["Si", 0.0258, 0.0774, 0.0667], ["O", 0.4061, 0.5421, 0.6235], ["O", 0.9579, 0.8414, 0.5736], ["O", 0.3531, 0.533, 0.399], ["O", 0.2226, 0.3597, 0.0495], ["Y", 0.6519, 0.031, 0.777], ["O", 0.4968, 0.6895, 0.4911], ["O", 0.1389, 0.6706, 0.8577], ["Y", 0.3958, 0.0177, 0.0076], ["O", 0.1893, 0.567, 0.1453], ["O", 0.5085, 0.1385, 0.7092], ["O", 0.4977, 0.205, 0.2257], ["O", 0.9015, 0.4701, 0.3331], ["O", 0.6656, 0.8051, 0.9169], ["O", 0.8386, 0.3557, 0.1512]]}, "structure_after_r2scan": {"lattice_angstrom": [[11.652, 0.372, 0.038], [0.372, 11.855, -0.19], [0.038, -0.19, 11.679]], "sites_fractional": [["O", 0.9979, 0.8244, 0.8342], ["O", 0.263, 0.6807, 0.5428], ["O", 0.7692, 0.4035, 0.682], ["O", 0.6005, 0.6371, 0.3134], ["Si", 0.2401, 0.454, 0.3799], ["Si", 0.4262, 0.1475, 0.5905], ["Si", 0.6092, 0.7618, 0.8152], ["Si", 0.9218, 0.4715, 0.189], ["O", 0.1735, 0.2366, 0.8575], ["O", 0.0498, 0.9936, 0.1685], ["O", 0.3529, 0.5889, 0.9149], ["Y", 0.1905, 0.1062, 0.7283], ["O", 0.3642, 0.9724, 0.2196], ["O", 0.3613, 0.8342, 0.9658], ["O", 0.894, 0.5975, 0.1468], ["Y", 0.8309, 0.0895, 0.4415], ["Si", 0.6188, 0.6703, 0.446], ["O", 0.0141, 0.7784, 0.0945], ["O", 0.207, 0.8268, 0.1729], ["Si", 0.9617, 0.9593, 0.8461], ["O", 0.5629, 0.0593, 0.9187], ["Si", 0.6506, 0.9222, 0.4739], ["O", 0.1303, 0.2541, 0.6211], ["Si", 0.6509, 0.8179, 0.074], ["O", 0.4133, 0.7502, 0.2293], ["O", 0.5948, 0.6959, 0.099], ["Si", 0.2327, 0.235, 0.9805], ["O", 0.92, 0.2496, 0.7401], ["O", 0.5889, 0.6294, 0.8198], ["O", 0.1653, 0.1503, 0.0653], ["O", 0.5189, 0.4076, 0.8184], ["O", 0.9521, 0.6201, 0.7292], ["O", 0.1575, 0.9067, 0.577], ["Si", 0.1854, 0.4417, 0.1429], ["O", 0.6261, 0.3599, 0.2742], ["O", 0.9883, 0.0516, 0.5158], ["O", 0.951, 0.43, 0.5254], ["O", 0.2562, 0.3927, 0.2563], ["O", 0.8448, 0.2327, 0.3183], ["Si", 0.3182, 0.8537, 0.2564], ["Y", 0.1038, 0.7609, 0.46], ["Y", 0.5263, 0.2331, 0.8671], ["O", 0.4651, 0.5406, 0.1527], ["Y", 0.273, 0.5977, 0.7519], ["O", 0.3255, 0.0577, 0.5897], ["O", 0.3164, 0.9939, 0.8296], ["O", 0.9538, 0.6484, 0.4706], ["O", 0.2982, 0.7828, 0.7411], ["Y", 0.5175, 0.518, 0.9695], ["O", 0.355, 0.2665, 0.6455], ["Y", 0.2384, 0.6944, 0.0201], ["Si", 0.8955, 0.7122, 0.0755], ["Y", 0.5186, 0.0375, 0.2981], ["O", 0.0241, 0.8334, 0.3163], ["O", 0.03, 0.0198, 0.9499], ["O", 0.2633, 0.3546, 0.4693], ["O", 0.5641, 0.3362, 0.0397], ["Y", 0.3469, 0.8738, 0.5575], ["Si", 0.3795, 0.6062, 0.5145], ["O", 0.7869, 0.7981, 0.1094], ["Y", 0.5925, 0.4821, 0.6775], ["Si", 0.6007, 0.2801, 0.1593], ["O", 0.9418, 0.1768, 0.1079], ["Si", 0.0676, 0.8614, 0.1938], ["O", 0.7218, 0.9797, 0.5742], ["O", 0.6925, 0.9867, 0.3604], ["O", 0.5825, 0.3891, 0.5063], ["Y", 0.7578, 0.3807, 0.4464], ["O", 0.718, 0.1982, 0.1352], ["O", 0.8988, 0.6685, 0.9432], ["O", 0.781, 0.2275, 0.5553], ["Y", 0.8332, 0.716, 0.6082], ["Si", 0.0259, 0.9543, 0.5992], ["O", 0.0277, 0.0072, 0.7321], ["O", 0.5802, 0.9243, 0.1338], ["Si", 0.8384, 0.2434, 0.1795], ["O", 0.3656, 0.1883, 0.9744], ["O", 0.8295, 0.9858, 0.8441], ["O", 0.1902, 0.4493, 0.6726], ["Si", 0.7898, 0.2645, 0.6948], ["Si", 0.2356, 0.3324, 0.6062], ["Y", 0.4741, 0.3328, 0.3785], ["Si", 0.9823, 0.5199, 0.4341], ["Si", 0.3621, 0.8626, 0.8303], ["Si", 0.993, 0.6885, 0.8428], ["O", 0.0506, 0.4208, 0.1663], ["O", 0.1197, 0.5259, 0.3977], ["O", 0.6987, 0.5835, 0.5199], ["O", 0.7037, 0.7934, 0.7233], ["Si", 0.5144, 0.652, 0.203], ["O", 0.2743, 0.8447, 0.3855], ["O", 0.5114, 0.9299, 0.468], ["Y", 0.9992, 0.3957, 0.7009], ["O", 0.7002, 0.2037, 0.7733], ["O", 0.4683, 0.1676, 0.4583], ["O", 0.4971, 0.8477, 0.7777], ["O", 0.6889, 0.7849, 0.465], ["Si", 0.0457, 0.0877, 0.0707], ["O", 0.4115, 0.5357, 0.6247], ["O", 0.9559, 0.8423, 0.5805], ["O", 0.3563, 0.5257, 0.3994], ["O", 0.2279, 0.3637, 0.0349], ["Y", 0.6665, 0.0085, 0.7657], ["O", 0.4847, 0.691, 0.4965], ["O", 0.1225, 0.6429, 0.876], ["Y", 0.4264, 0.013, 0.0185], ["O", 0.1983, 0.5729, 0.1376], ["O", 0.5172, 0.1189, 0.6875], ["O", 0.5036, 0.2007, 0.2148], ["O", 0.9004, 0.4817, 0.3281], ["O", 0.6463, 0.8202, 0.9359], ["O", 0.8385, 0.3774, 0.1437]]}, "run_times": ["r²SCAN and HSE06 on the channel in our DFT code, 2 runs (3 to 12 atoms): 10 to 58 s each on 16 vCPUs (AMD EPYC).", "melt, quench and vibrations of the glass with PET-MAD, 6 runs (112 atoms): 1,840 to 2,457 s each on 4 vCPUs (AMD EPYC).", "r²SCAN relaxation of the glass in our DFT code, 6 runs (112 atoms): 93 to 392 s each on 16 vCPUs (AMD EPYC, Intel Xeon).", "levels of the glass in our DFT code, once with HSE06 and twice with dielectric-dependent PBE0, 6 runs (112 atoms): 180 to 493 s each on 16 vCPUs (AMD EPYC, Intel Xeon).", "melt and quench of the film with PET-MAD, 16 runs (138 atoms): 1,823 to 3,095 s each on 4 vCPUs (AMD EPYC).", "relaxation of the sheet on the film with PET-MAD and D3, 16 runs (174 atoms): 323 to 817 s each on 4 vCPUs (AMD EPYC, Intel Xeon).", "r²SCAN+rVV10 relaxation of the stack in our DFT code, 16 runs (174 atoms): 88 to 236 s each on 16 vCPUs (AMD EPYC, Intel Xeon)."]}